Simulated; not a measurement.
{"title": "Dissociative adsorption, on bare monoclinic HfO₂(-111): MgCp₂ dissociates at its bond to Cp", "sort": "dissociative adsorption", "process": "Steps of this sort occur in chemical vapour and atomic layer deposition. These molecules and this surface are one of many combinations that were calculated for comparison, and need not be a working process.", "equation": "MgCp₂ → Mg(C₅H₅)* + C₅H₅*", "notation": "A star marks what is bound to the surface. Cp is cyclopentadienyl.", "surface": "bare monoclinic HfO₂(-111)", "molecules": ["MgCp₂, bis(cyclopentadienyl)magnesium"], "series": [{"series": "on several surfaces: MgCp₂ dissociates at its bond to Cp", "what_changes": "the surface", "here": "bare monoclinic HfO₂(-111)"}, {"series": "on bare monoclinic HfO₂(-111): M(C₅H₅)₂ dissociates at its bond to Cp", "what_changes": "the central atom M", "here": "Mg"}], "method": {"slab": "The slab was cut from the bulk crystal, with 3 trilayers, of which the lowest is held. Its back is bare and relaxed. The cell has r²SCAN+rVV10's own lattice constants. For this record DFT relaxed all but the 36 held atoms of the slab's 108 (Hf₃₆O₇₂), in a periodic cell of 11.87 by 12.09 Å at 114° (1.31 nm²) that is 27.5 Å high. Any DFT that went into making the slab beforehand, as for its lattice constants, was done in our DFT code, another plane-wave PAW code.", "dft": "Plane-wave PAW DFT in VASP 6.6.1, with a cutoff of 500 eV, the Γ point alone, Gaussian smearing of 0.01 eV and a dipole correction. Each gas is one molecule in a box, at the same cutoff. The PAW datasets are VASP's C_GW_new, H_GW, Hf_sv_GW, Mg and O_GW_new, whose projectors are applied in real space on slabs. Structures were converged on r²SCAN+rVV10's own forces, to 0.03 eV/Å unless a doubt says otherwise, by our optimiser, in which a learned potential only chooses the next point. Each energy is then a single point from a fresh start, with its total moment held at a whole number. Where a closed shell on a slab had orbitals that polarise easily, or a narrow gap, a start with opposed moments was tried too, and a triplet if that won, if the gap was narrow or, in r²SCAN+rVV10, if one atom had filled and empty levels close together. A molecule with a small gap was tried at other total moments. Other methods began from r²SCAN+rVV10's moments, and on a slab kept an open shell's total. The lowest state is given, and that search can miss a lower one. The values in HSE06-D3(BJ), rev-vdW-DF2 and RPBE are such single points on r²SCAN+rVV10's structures, and not those methods' own minima or saddles. RPBE has no dispersion term, so can put a state that dispersion binds, as it does a large adsorbed molecule, far too high. Short launches in RPBE start each run, seed its spins, and print the charges of r²SCAN+rVV10's orbitals, which they then hold still. Their energies and forces, of which VASP can warn, aren't used.", "search": "Paths were searched with the potential PET-MAD (PET-MAD-S 1.6, learned from r²SCAN without spin), with D3(BJ) added. From 16 choices of reacting atoms it relaxed 270 poses with the bonds half made, tried to climb from 56 of them to saddles, and drove the bonds from 52 other starts, and found 16 paths, repeats included. The choices were of these sorts: with the molecule's Mg brought to an O atom bonded to two Hf, and its C to a Hf atom bonded to six O, across the bond between those; with the molecule's Mg brought to an O atom bonded to two Hf, and its C to a Hf atom bonded to six O; with the molecule's Mg brought to an O atom bonded to three Hf, and its C to a Hf atom bonded to six O, across the bond between those; with the molecule's Mg brought to an O atom bonded to three Hf, and its C to a Hf atom bonded to six O; with the molecule's Mg brought to an O atom bonded to four Hf, and its C to a Hf atom bonded to six O; with the molecule's Mg brought to an O atom bonded to four Hf, and its C to a Hf atom bonded to six O, across the bond between those. A second learned potential made 169 further searches for saddles and relaxed 200 poses of the adsorbed gas. The path that is given began as the second potential's proposal. 6 of the lowest paths were then tried in DFT. The record gives one that runs downhill from the gas if there is one, and otherwise the lowest, preferring those without side reactions. Each saddle has a negative curvature in DFT, and was followed down on both sides. A lower path, or another reaction altogether, may exist. Any barrier between the gas and the path's start wasn't searched for in DFT.", "zero_point_terms": "They are harmonic, from the vibrations of 14 atoms at and around the reacting bonds, with all the others held. Each is for r²SCAN+rVV10's own states, and needn't suit a method whose value is between others. None is given for a value whose free molecule isn't wholly among those atoms. DFT's are from central differences of 0.03 Å, which soften the turning of an X–H, so that a free H₂'s or HF's reads up to about 200i cm⁻¹. "}, "known_errors": ["This sort of step missed our check against measurements. Against 2 measured activation energies of water's and methanol's sticking on Si(001), with zero-point terms added, r²SCAN+rVV10 was off by 0.45 eV on average (123% of their mean size), and too low in each. On the same structures the error was 0.27 eV (74%) in HSE06-D3(BJ), 0.33 eV (92%) in rev-vdW-DF2, 0.15 eV (40%) in RPBE. An apparent activation energy of sticking is only a rough measure of the saddle's energy from the gas. No precursor was checked. These checks, and any counts of repeated searches, are from calculations in our DFT code, another code. On our DFT code's structures for 81 cases, VASP's barriers and energies differed from that code's by a mean 0.016 eV in r²SCAN+rVV10 (1.4% of their mean size), by 0.009 eV or less in HSE06-D3(BJ) and RPBE (under 1%), and by 0.031 eV in rev-vdW-DF2 (3%). In the 38 quickest of 64 cases that were repeated whole, r²SCAN+rVV10's values differed by a median 0.013 eV (1%). But three of those searches ended with another path or site, and had values up to fourfold, or 1.5 eV, apart.", "In 97 random steps of this kind, searched with one potential, a second search with twice the tries found a path more than 0.1 eV lower, or one with no barrier, in 16, where barriers averaged 0.9 eV. Three slower ones hadn't ended, and neither search can find a mechanism that wasn't among its routes.", "In our DFT code, a finer k-mesh moved barriers and reaction energies by under 0.01 eV on average (under 1%), and by 0.17 eV at most.", "Energies are electronic ones, extrapolated to no smearing, with no zero-point, thermal or entropy terms and no spin–orbit coupling. They hold for this slab and coverage, and the slab's size wasn't varied for this case."], "doubts": ["Some of these results are doubtful; see the notes after them."], "reacting_bonds": {"site_and_mechanism": "with the molecule's Mg brought to an O atom bonded to two Hf, and its C to a Hf atom bonded to six O", "bonds_to_form": ["Mg109–O107", "C120–Hf93"], "bonds_to_break": ["Mg109–C120", "Mg109–C121", "Mg109–C122", "Mg109–C123", "Mg109–C124"]}, "outcome": "Two saddles were found on the path.", "values": [{"quantity": "barrier", "definition": "The energy of saddle 1 less that of the path's start. It's the path's largest rise from a minimum to a later saddle.", "eV": {"r²SCAN+rVV10": 0.35, "HSE06-D3(BJ)": 0.27, "rev-vdW-DF2": 0.32, "RPBE": 0.47}, "agreement": "The slab's 3 methods with dispersion span 0.08 eV, or 23% of r²SCAN+rVV10's value.", "zero_point_term_to_add_eV": {"r²SCAN+rVV10": -0.03}}, {"quantity": "saddle's energy from the gas", "definition": "The energy of saddle 1 less that of the reactants apart. It's negative where the saddle lies below the gas's level.", "eV": {"r²SCAN+rVV10": -0.73, "HSE06-D3(BJ)": -0.87, "rev-vdW-DF2": -0.58, "RPBE": 0.81}, "agreement": "The slab's 3 methods with dispersion agree on the sign, and span 0.29 eV, or 40% of r²SCAN+rVV10's value. RPBE, without dispersion, has the opposite sign to r²SCAN+rVV10."}, {"quantity": "reverse barrier", "definition": "The energy of saddle 1 less that of the path's end. It's the largest such rise on the way back from the path's end.", "eV": {"r²SCAN+rVV10": 1.34, "HSE06-D3(BJ)": 1.41, "rev-vdW-DF2": 1.23, "RPBE": 0.74}, "agreement": "The slab's 3 methods with dispersion span 0.18 eV, or 13% of r²SCAN+rVV10's value.", "zero_point_term_to_add_eV": {"r²SCAN+rVV10": 0.0}}, {"quantity": "largest rise", "definition": "Each method's own largest rise from one state to a later one, between the reactants and the products, among the states that it calculated. In r²SCAN+rVV10 it's from the path's start to saddle 1.", "eV": {"r²SCAN+rVV10": 0.35, "HSE06-D3(BJ)": 0.27, "rev-vdW-DF2": 0.32, "RPBE": 0.81}, "agreement": "The slab's 3 methods with dispersion span 0.08 eV, or 23% of r²SCAN+rVV10's value.", "zero_point_term_to_add_eV": {"r²SCAN+rVV10": -0.03}}, {"quantity": "adsorption energy", "definition": "The energy of the path's start less that of the reactants apart. It's negative where the gas binds, before it reacts. Only places near the reacting sites were searched.", "eV": {"r²SCAN+rVV10": -1.08, "HSE06-D3(BJ)": -1.14, "rev-vdW-DF2": -0.9, "RPBE": 0.34}, "agreement": "The slab's 3 methods with dispersion agree on the sign, and span 0.24 eV, or 22% of r²SCAN+rVV10's value. RPBE, without dispersion, has the opposite sign to r²SCAN+rVV10."}, {"quantity": "reaction energy", "definition": "The energy of the path's end less that of the reactants apart. It's negative where the step releases energy. The product is the minimum in which this path ends, and may not be the lowest.", "eV": {"r²SCAN+rVV10": -2.07, "HSE06-D3(BJ)": -2.27, "rev-vdW-DF2": -1.81, "RPBE": 0.07}, "agreement": "The slab's 3 methods with dispersion agree on the sign, and span 0.46 eV, or 22% of r²SCAN+rVV10's value. RPBE, without dispersion, has the opposite sign to r²SCAN+rVV10."}, {"quantity": "reaction energy to the lowest product found", "definition": "The same equation's energy, to the lowest product of a separate search over sites and conformers, which a learned potential proposed and DFT relaxed. No path to that product was calculated. This case's series take this value. Its route or site, before it relaxed: with the molecule's Mg brought to an O atom bonded to three Hf, and its C to a Hf atom bonded to six O, across the bond between those. In it Hf98 is bonded to O108, O74, O101, O95, O77, C120 and O104; O104 is bonded to Mg109, Hf92, Hf83 and Hf98; Mg109 is bonded to O107, O104, C114, C110, C113, C111 and C112; C120 is bonded to H125, C121, C124 and Hf98; C121 is bonded to H126, C122 and C120; C122 is bonded to H127, C121 and C123; C123 is bonded to H128, C124, C122 and Hf88; C124 is bonded to H129, C123, C120 and Hf88.", "eV": {"r²SCAN+rVV10": -2.3, "HSE06-D3(BJ)": -2.53, "rev-vdW-DF2": -2.01, "RPBE": -0.09}, "agreement": "The slab's 3 methods with dispersion agree on the sign, and span 0.52 eV, or 23% of r²SCAN+rVV10's value. RPBE, without dispersion, has the same sign as r²SCAN+rVV10."}], "rate_constants": {"about": "log₁₀ of rates in s⁻¹ over one saddle at one site, by harmonic transition-state theory. Each takes its method's energies, and r²SCAN+rVV10's quantum vibrations of the atoms that the zero-point terms cover, with those under 50 cm⁻¹ raised to that. The spread is that of the methods with dispersion. It isn't the whole error, since tunnelling, other paths, anharmonic motion and the other atoms' entropy are left out. None is given where a barrier is too low for the theory, or from a molecule that the method binds by under 3kT. They haven't been checked against measurements, and aren't rates of growth or etching.", "tables": [{"of": "From the path's start over saddle 1. The molecule can desorb instead, so this doesn't rank gases by how readily they react.", "rates": [{"celsius": 100, "log10_per_second": {"r²SCAN+rVV10": 8.0, "HSE06-D3(BJ)": 9.1, "rev-vdW-DF2": 8.5, "RPBE": null}, "spread_in_decades": 1.1}, {"celsius": 200, "log10_per_second": {"r²SCAN+rVV10": 9.0, "HSE06-D3(BJ)": 9.9, "rev-vdW-DF2": 9.4, "RPBE": null}, "spread_in_decades": 0.9}, {"celsius": 300, "log10_per_second": {"r²SCAN+rVV10": 9.6, "HSE06-D3(BJ)": 10.4, "rev-vdW-DF2": 9.9, "RPBE": null}, "spread_in_decades": 0.8}, {"celsius": 400, "log10_per_second": {"r²SCAN+rVV10": 10.1, "HSE06-D3(BJ)": 10.7, "rev-vdW-DF2": 10.3, "RPBE": null}, "spread_in_decades": 0.6}]}, {"of": "Backwards from the path's end over saddle 1.", "rates": [{"celsius": 100, "log10_per_second": {"r²SCAN+rVV10": -5.4, "HSE06-D3(BJ)": -6.3, "rev-vdW-DF2": -3.9, "RPBE": 2.7}, "spread_in_decades": 2.4}, {"celsius": 200, "log10_per_second": {"r²SCAN+rVV10": -1.6, "HSE06-D3(BJ)": -2.3, "rev-vdW-DF2": -0.4, "RPBE": 4.9}, "spread_in_decades": 1.9}, {"celsius": 300, "log10_per_second": {"r²SCAN+rVV10": 1.0, "HSE06-D3(BJ)": 0.3, "rev-vdW-DF2": 1.9, "RPBE": 6.2}, "spread_in_decades": 1.6}, {"celsius": 400, "log10_per_second": {"r²SCAN+rVV10": 2.7, "HSE06-D3(BJ)": 2.2, "rev-vdW-DF2": 3.5, "RPBE": 7.2}, "spread_in_decades": 1.3}]}]}, "notes": ["HSE06-D3(BJ)'s exact exchange is on VASP's coarser grid (PRECFOCK = Fast). "], "states": {"about": "All of these are r²SCAN+rVV10's, unless a key names another method. An atom's number is its place in the cell, and a bonded neighbour is any atom within about 1.3 times the sum of the covalent radii, which at a saddle can be a mere contact. Energies count from the surface before the step, with any arriving gas far away. An imaginary wavenumber is from DFT's curvature along a direction that the optimiser's model gave, so its size is roughly a lower limit. A slab's gap and edges are those of the whole thin slab at its k-points, surface states and underside included, so they aren't the material's own. Where a molecule has no bound empty level, its LUMO is a state of its box. The dipole is the whole cell's, and is positive where its positive end is on top. Bader's charges are from VASP's smooth valence density, in basins that critic2 found, and in tests lay up to 0.23 e from those of our DFT code (about 6% of Si's, and 10% of H's). Bader's charges are left out where their basins were doubtful, and on a slab with covalent bonds between like atoms, where their signs can mislead. Hirshfeld's are on another scale, and are usually several times smaller. ", "in_order": [{"state": "the surface before the step", "is": "a minimum", "bonded_neighbours_Å": {"Hf93": "O72 2.00, O105 2.07, O86 2.10, O96 2.15, O100 2.23, O81 2.23", "O107": "Hf97 1.97, Hf83 1.97"}, "bader_charges_e": {"Hf93": 2.63, "O107": -1.21}, "hirshfeld_charges_e": {"O107": -0.5}, "gap_eV": {"r²SCAN+rVV10": 4.52, "HSE06-D3(BJ)": 5.62}, "band_edges_from_the_vacuum_eV": {"r²SCAN+rVV10": {"highest_filled": -6.86, "lowest_empty": -2.34}, "HSE06-D3(BJ)": {"highest_filled": -7.55, "lowest_empty": -1.94}}, "dipole_e_Å": -0.01}, {"state": "the arriving gas", "is": "a molecule of MgC₁₀H₁₀", "lengths_Å": {"Mg109–C120": 2.32, "Mg109–C121": 2.32, "Mg109–C122": 2.32, "Mg109–C123": 2.32, "Mg109–C124": 2.32}, "bonded_neighbours_Å": {"Mg109": "10 C at 2.32 to 2.32", "C120": "H125 1.08, C121 1.42, C124 1.42, Mg109 2.32", "C121": "H126 1.08, C120 1.42, C122 1.42, Mg109 2.32", "C122": "H127 1.08, C123 1.42, C121 1.42, Mg109 2.32", "C123": "H128 1.08, C122 1.42, C124 1.42, Mg109 2.32", "C124": "H129 1.08, C123 1.42, C120 1.42, Mg109 2.32"}, "hirshfeld_charges_e": {"Mg109": 0.47, "C120": -0.1, "C121": -0.1, "C122": -0.1, "C123": -0.1, "C124": -0.1}, "homo_lumo_gap_eV": {"r²SCAN+rVV10": 5.28, "HSE06-D3(BJ)": 5.42}}, {"state": "the path's start", "is": "a minimum", "energy_eV": -1.08, "lengths_Å": {"Mg109–O107": 4.97, "C120–Hf93": 3.06, "Mg109–C120": 2.33, "Mg109–C121": 2.34, "Mg109–C122": 2.34, "Mg109–C123": 2.34, "Mg109–C124": 2.33}, "bonded_neighbours_Å": {"Hf93": "O72 2.02, O86 2.08, O105 2.09, O96 2.13, O81 2.22, O100 2.25", "O107": "Hf97 1.98, Hf83 1.99", "Mg109": "10 C at 2.30 to 2.34", "C120": "H125 1.09, C124 1.42, C121 1.43, Mg109 2.33", "C121": "H126 1.09, C122 1.42, C120 1.43, Mg109 2.34", "C122": "H127 1.08, C123 1.41, C121 1.42, Mg109 2.34", "C123": "H128 1.08, C122 1.41, C124 1.42, Mg109 2.34", "C124": "H129 1.08, C120 1.42, C123 1.42, Mg109 2.33"}, "bader_charges_e": {"Hf93": 2.63, "O107": -1.23, "Mg109": 1.64, "C120": -0.28, "C121": -0.29, "C122": -0.27, "C123": -0.15, "C124": -0.23, "sum over the atoms from the gas": 0.07}, "hirshfeld_charges_e": {"O107": -0.49, "Mg109": 0.49, "C120": -0.08, "C121": -0.09, "C122": -0.06, "C123": -0.07, "C124": -0.07}, "gap_eV": {"r²SCAN+rVV10": 4.14, "HSE06-D3(BJ)": 4.92}, "dipole_e_Å": 0.46}, {"state": "saddle 1", "is": "a saddle", "energy_eV": -0.73, "lengths_Å": {"Mg109–O107": 3.24, "C120–Hf93": 2.8, "Mg109–C120": 2.19, "Mg109–C121": 2.25, "Mg109–C122": 2.77, "Mg109–C123": 3.01, "Mg109–C124": 2.68}, "angles_deg": {"C120–Mg109–O107": 65, "C121–Mg109–O107": 73, "C122–Mg109–O107": 104, "C123–Mg109–O107": 113, "C124–Mg109–O107": 95, "Mg109–C120–Hf93": 156}, "bonded_neighbours_Å": {"Hf93": "O72 2.02, O86 2.08, O105 2.10, O96 2.12, O81 2.21, O100 2.27, C120 2.80", "O107": "Hf83 2.01, Hf97 2.01", "Mg109": "8 C at 2.19 to 2.68", "C120": "H125 1.09, C124 1.41, C121 1.45, Mg109 2.19, Hf93 2.80", "C121": "H126 1.09, C122 1.42, C120 1.45, Mg109 2.25, Hf88 2.74", "C122": "H127 1.08, C123 1.40, C121 1.42", "C123": "H128 1.08, C122 1.40, C124 1.41", "C124": "H129 1.08, C123 1.41, C120 1.41, Mg109 2.68"}, "hirshfeld_charges_e": {"O107": -0.49, "Mg109": 0.54, "C120": -0.12, "C121": -0.12, "C122": -0.04, "C123": -0.06, "C124": -0.05}, "gap_eV": {"r²SCAN+rVV10": 4.19, "HSE06-D3(BJ)": 4.98}, "dipole_e_Å": 0.48, "other_bonds_since_the_reactants": "Hf88–C121 formed"}, {"state": "intermediate 1", "is": "a minimum", "energy_eV": -1.74, "lengths_Å": {"Mg109–O107": 1.93, "C120–Hf93": 2.74, "Mg109–C120": 2.41, "Mg109–C121": 2.58, "Mg109–C122": 3.67, "Mg109–C123": 4.12, "Mg109–C124": 3.49}, "other_bonds_since_the_reactants": "Hf88–C121 formed"}, {"state": "saddle 2", "is": "a saddle", "energy_eV": -1.72, "lengths_Å": {"Mg109–O107": 1.92, "C120–Hf93": 2.76, "Mg109–C120": 2.66, "Mg109–C121": 2.68, "Mg109–C122": 3.82, "Mg109–C123": 4.39, "Mg109–C124": 3.81}, "angles_deg": {"C120–Mg109–O107": 81, "C121–Mg109–O107": 93, "C122–Mg109–O107": 107, "C123–Mg109–O107": 105, "C124–Mg109–O107": 93, "Mg109–C120–Hf93": 121}, "bonded_neighbours_Å": {"Hf93": "O72 2.05, O86 2.08, O105 2.10, O96 2.11, O81 2.22, O100 2.31, C120 2.76", "O107": "Mg109 1.92, Hf83 2.08, Hf97 2.08", "Mg109": "O107 1.92, C114 2.30, C110 2.31, C113 2.31, C112 2.33, C111 2.33, C120 2.66, C121 2.68", "C120": "H125 1.09, C124 1.40, C121 1.45, Mg109 2.66, Hf93 2.76", "C121": "H126 1.10, C122 1.42, C120 1.45, Hf88 2.55, Mg109 2.68", "C122": "H127 1.08, C123 1.39, C121 1.42", "C123": "H128 1.08, C122 1.39, C124 1.41", "C124": "H129 1.08, C120 1.40, C123 1.41"}, "hirshfeld_charges_e": {"O107": -0.47, "Mg109": 0.48, "C120": -0.11, "C121": -0.13, "C122": -0.06, "C123": -0.06, "C124": -0.05}, "gap_eV": {"r²SCAN+rVV10": 3.43, "HSE06-D3(BJ)": 4.21}, "dipole_e_Å": -0.06, "other_bonds_since_the_reactants": "Hf88–C121 formed"}, {"state": "the path's end", "is": "a minimum", "energy_eV": -2.07, "lengths_Å": {"Mg109–O107": 1.96, "C120–Hf93": 2.71, "Mg109–C120": 3.62, "Mg109–C121": 3.49, "Mg109–C122": 4.77, "Mg109–C123": 5.49, "Mg109–C124": 4.91}, "bonded_neighbours_Å": {"Hf93": "O72 2.07, O86 2.08, O105 2.10, O96 2.11, O81 2.23, O100 2.31, C120 2.71", "O107": "Mg109 1.96, Hf83 2.08, Hf97 2.08", "Mg109": "O107 1.96, O104 2.04, C110 2.29, C114 2.30, C111 2.33, C113 2.35, C112 2.37", "C120": "H125 1.09, C124 1.40, C121 1.45, Hf93 2.71", "C121": "H126 1.09, C122 1.43, C120 1.45, Hf88 2.48", "C122": "H127 1.08, C123 1.39, C121 1.43", "C123": "H128 1.08, C122 1.39, C124 1.41", "C124": "H129 1.08, C120 1.40, C123 1.41"}, "hirshfeld_charges_e": {"O107": -0.47, "Mg109": 0.45, "C120": -0.11, "C121": -0.14, "C122": -0.06, "C123": -0.07, "C124": -0.06}, "gap_eV": {"r²SCAN+rVV10": 3.19, "HSE06-D3(BJ)": 3.95}, "dipole_e_Å": -0.07, "other_bonds_since_the_reactants": "Hf88–C121 and O104–Mg109 formed"}]}, "structures": {"about": "Positions in Å of the reacting groups and the atoms that hold them, with the vacuum along +z. The slab is periodic in its plane, so two bonded atoms may be printed a cell apart. The minima and saddles are r²SCAN+rVV10's.", "the path's start": "O72 -1.13 6.54 11.63; O81 -3.17 7.37 12.84; Hf83 2.08 9.15 13.29; O86 0.84 7.51 13.37; Hf88 2.00 5.71 13.37; Hf93 -1.14 6.91 13.61; O96 0.07 5.17 13.75; Hf97 -0.53 10.85 13.85; O100 -1.74 8.99 14.23; O104 3.93 9.04 14.32; O105 -2.35 5.35 14.32; O107 0.97 9.92 14.75; Mg109 1.08 6.54 18.39; C110 0.72 6.32 20.66; C111 0.55 7.69 20.32; C112 1.79 8.18 19.84; C113 2.73 7.11 19.89; C114 2.07 5.97 20.40; H115 -0.04 5.67 21.07; H116 -0.36 8.26 20.42; H117 1.99 9.19 19.50; H118 3.77 7.17 19.60; H119 2.51 5.00 20.57; C120 0.33 7.19 16.28; C121 1.64 6.63 16.13; C122 1.57 5.26 16.49; C123 0.24 4.97 16.87; C124 -0.53 6.16 16.74; H125 0.09 8.24 16.10; H126 2.53 7.20 15.90; H127 2.39 4.55 16.48; H128 -0.13 3.99 17.15; H129 -1.59 6.26 16.94", "saddle 1": "O72 -1.15 6.51 11.62; O81 -3.16 7.38 12.84; Hf83 2.08 9.15 13.26; O86 0.82 7.54 13.23; Hf88 2.00 5.72 13.37; Hf93 -1.14 6.91 13.60; O96 0.08 5.17 13.75; Hf97 -0.52 10.86 13.84; O100 -1.74 9.01 14.22; O104 3.92 9.05 14.33; O105 -2.34 5.35 14.32; O107 0.97 9.88 14.76; Mg109 1.42 8.26 17.53; C110 1.34 9.03 19.68; C111 1.15 10.14 18.81; C112 2.33 10.30 18.04; C113 3.25 9.30 18.42; C114 2.65 8.51 19.44; H115 0.64 8.66 20.41; H116 0.26 10.76 18.76; H117 2.48 11.05 17.26; H118 4.25 9.16 18.02; H119 3.10 7.67 19.95; C120 0.24 7.20 16.02; C121 1.62 6.76 15.87; C122 1.79 5.64 16.73; C123 0.57 5.38 17.36; C124 -0.37 6.34 16.95; H125 -0.16 8.12 15.59; H126 2.43 7.32 15.40; H127 2.72 5.09 16.85; H128 0.39 4.56 18.04; H129 -1.40 6.39 17.26", "saddle 2": "O72 -1.16 6.51 11.62; O81 -3.15 7.38 12.87; Hf83 2.11 9.11 13.15; O86 0.81 7.55 13.16; Hf88 2.00 5.72 13.42; Hf93 -1.12 6.90 13.63; O96 0.07 5.16 13.68; Hf97 -0.55 10.86 13.82; O100 -1.72 9.05 14.24; O104 3.86 9.06 14.37; O105 -2.33 5.34 14.32; O107 1.03 9.87 14.75; Mg109 1.88 9.31 16.38; C110 1.47 9.82 18.59; C111 1.91 11.02 17.96; C112 3.24 10.83 17.51; C113 3.63 9.51 17.88; C114 2.54 8.89 18.54; H115 0.51 9.65 19.05; H116 1.32 11.92 17.85; H117 3.85 11.56 17.01; H118 4.60 9.06 17.69; H119 2.52 7.88 18.94; C120 0.33 7.19 15.96; C121 1.69 6.72 15.74; C122 1.81 5.49 16.44; C123 0.57 5.17 17.00; C124 -0.32 6.22 16.73; H125 -0.10 8.15 15.66; H126 2.56 7.31 15.44; H127 2.72 4.91 16.52; H128 0.34 4.26 17.53; H129 -1.36 6.26 17.04", "the path's end": "O72 -1.15 6.53 11.62; O81 -3.15 7.38 12.88; Hf83 2.08 9.10 13.12; O86 0.81 7.54 13.18; Hf88 2.00 5.72 13.45; Hf93 -1.12 6.89 13.66; O96 0.06 5.14 13.61; Hf97 -0.54 10.84 13.85; O100 -1.73 9.04 14.25; O104 3.78 9.14 14.46; O105 -2.34 5.32 14.31; O107 1.09 9.91 14.76; Mg109 2.62 9.84 15.97; C110 2.22 10.81 18.01; C111 3.12 11.67 17.32; C112 4.34 10.97 17.14; C113 4.20 9.68 17.71; C114 2.89 9.58 18.24; H115 1.22 11.06 18.33; H116 2.92 12.70 17.04; H117 5.24 11.38 16.69; H118 4.96 8.91 17.74; H119 2.48 8.72 18.76; C120 0.30 7.06 15.96; C121 1.63 6.51 15.77; C122 1.61 5.20 16.34; C123 0.32 4.93 16.79; C124 -0.47 6.08 16.60; H125 0.04 8.11 15.83; H126 2.54 7.11 15.72; H127 2.46 4.52 16.39; H128 -0.01 3.98 17.20; H129 -1.51 6.18 16.87"}, "notes_on_the_results": {"doubts": ["Off the path, the search met a minimum at -2.26 eV in r²SCAN+rVV10, in which bonds have already changed (Mg109–C120 and Mg109–C124 parted). So there may be an easier way, and no value counts from it."]}, "run_times": ["search for the step's paths with the learned potential PET-MAD and D3(BJ) (129 atoms): 15,561 s on 16 vCPUs (Intel Xeon).", "first guesses at the step's saddles with the learned potential PET-MAD and D3(BJ) (129 atoms): 376 s on 16 vCPUs (Intel Xeon).", "searches for saddles and their ends with a learned potential, and not DFT, 3 runs (129 atoms): 35 to 886 s each on one shared H100.", "turning groups about their bonds, with no energies: 4 s on 4 vCPUs (Intel Xeon).", "relaxations with a learned potential, and not DFT, 2 runs (129 atoms): 55 to 70 s each on one shared H100.", "checks of the proposed structures with the learned potential PET-MAD and D3(BJ), 2 runs (129 atoms): 22 to 258 s each on 8 vCPUs (AMD EPYC, Intel Xeon).", "r²SCAN+rVV10 relaxation in VASP, with the learned potential PET-MAD choosing the steps, 9 runs (108 to 129 atoms): 439 to 2,166 s each on 32 vCPUs (AMD EPYC, Intel Xeon).", "r²SCAN+rVV10 single point in VASP, after a rough start in RPBE, 14 runs (108 to 129 atoms): 363 to 827 s each on 32 vCPUs (AMD EPYC, Intel Xeon).", "r²SCAN+rVV10 relaxation of a molecule in VASP, with the learned potential PET-MAD choosing the steps, 2 runs (21 atoms): 1,641 to 1,974 s each on 8 vCPUs (AMD EPYC).", "r²SCAN+rVV10 single point of a molecule in VASP, after a rough start in RPBE (21 atoms): 213 s on 8 vCPUs (AMD EPYC).", "r²SCAN+rVV10 search for saddles and their ends in VASP, with the learned potential PET-MAD choosing the steps (129 atoms): 25,496 s on 32 vCPUs (AMD EPYC).", "search for the lowest product with the learned potential PET-MAD and D3(BJ) (129 atoms): 567 s on 16 vCPUs (Intel Xeon).", "rev-vdW-DF2 single point in VASP, after a rough start in RPBE, 7 runs (108 to 129 atoms): 330 to 660 s each on 16 vCPUs (AMD EPYC, Intel Xeon).", "RPBE single point in VASP, after a rough start in RPBE, 7 runs (108 to 129 atoms): 244 to 426 s each on 16 vCPUs (AMD EPYC, Intel Xeon).", "HSE06-D3(BJ) single point in VASP, after a rough start in RPBE, 7 runs (108 to 129 atoms): 1,097 to 5,374 s each on 32 vCPUs (AMD EPYC, Intel Xeon).", "rev-vdW-DF2 single point of a molecule in VASP, after a rough start in RPBE (21 atoms): 155 s on 8 vCPUs (Intel Xeon).", "RPBE single point of a molecule in VASP, after a rough start in RPBE (21 atoms): 50 s on 8 vCPUs (AMD EPYC).", "HSE06-D3(BJ) single point of a molecule in VASP, after a rough start in RPBE (21 atoms): 111 s on 8 vCPUs (Intel Xeon).", "r²SCAN+rVV10 force constants by finite differences in VASP, 6 runs (108 to 129 atoms): 1,753 to 10,768 s each on 32 vCPUs (AMD EPYC, Intel Xeon).", "r²SCAN+rVV10 force constants by finite differences in VASP (21 atoms): 5,267 s on 8 vCPUs (Intel Xeon)."]}